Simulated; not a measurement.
{"formula": "RuV3S6", "space_group": "P-1", "property": "magnetic ordering temperature, exchange couplings and magnons", "method": {"name": "r²SCAN linear response, with a classical Monte Carlo", "program": "The DFT code and UppASD 6.0.2"}, "notes": ["These values belong to the calculated collinear order, which may well not be the real one, and another order would have others.", "The spins are turned slightly, with all the electrons free to relax, and the energy is mapped on E = −Σ J e·e over pairs of unit vectors, so a positive J favours parallel spins.", "The model leaves out anisotropy, which can hold a collinear order against a small gain.", "The Curie–Weiss temperature is much rougher than an ordering temperature, and can have the wrong sign where couplings compete.", "A coupling's neighbours are the number of such pairs that an atom of its first site has, on average.", "An element's sites are numbered as they come in the structure.", "The remaining notes are on the crystal's structure and ground state.", "Without a U, r²SCAN can turn an insulating sulfide or selenide with moments into a metal, as r²SCAN did GaV₄S₈ in our tests, though most such metals had no gap in HSE06 either.", "r²SCAN can give a metal moments that are too large, or that the real one lacks, and can choose the wrong order."], "caution": "Some of these results are doubtful; see the notes after them.", "structure": {"cell": {"a": 5.803, "b": 5.879, "c": 6.467, "alpha": 90.56, "beta": 116.33, "gamma": 119.56}, "sites": [["Ru", "1a", 0, 0, 0], ["V", "1g", 0, 0.5, 0.5], ["V", "2i", 0.3536, 0.1795, 0.5125], ["S", "2i", 0.16, 0.9113, 0.7461], ["S", "2i", 0.1596, 0.7493, 0.2458], ["S", "2i", 0.5009, 0.5884, 0.7566]], "relaxed_in": "r²SCAN", "starting_structure": "a calculated one from the Alexandria database"}, "values": {"curie_temperature_K": null, "mean_field_temperature_K": null, "curie_weiss_temperature_K": -195, "model_keeps_the_order": false, "magnon_bandwidth_meV": null, "mean_spins_with_what_they_induce_μB": {"V1": 1.27, "V2": 1.45}, "chief_couplings": [{"pair": "V1–V2", "distance_Å": 3.31, "neighbours": 1, "spins": "parallel", "J_meV": 15.9}, {"pair": "V1–V2", "distance_Å": 3.31, "neighbours": 1, "spins": "opposed", "J_meV": -11.3}, {"pair": "V1–V2", "distance_Å": 3.38, "neighbours": 1, "spins": "opposed", "J_meV": -6.7}, {"pair": "V1–V2", "distance_Å": 3.38, "neighbours": 1, "spins": "parallel", "J_meV": -3.5}, {"pair": "V1–V2", "distance_Å": 3.45, "neighbours": 1, "spins": "opposed", "J_meV": -27.2}, {"pair": "V1–V2", "distance_Å": 3.45, "neighbours": 1, "spins": "parallel", "J_meV": 4.0}, {"pair": "V1–V2", "distance_Å": 5.47, "neighbours": 1, "spins": "opposed", "J_meV": -8.0}, {"pair": "V1–V2", "distance_Å": 5.47, "neighbours": 1, "spins": "parallel", "J_meV": -2.2}, {"pair": "V2–V2", "distance_Å": 3.33, "neighbours": 1, "spins": "opposed", "J_meV": -22.1}, {"pair": "V2–V2", "distance_Å": 3.33, "neighbours": 1, "spins": "opposed", "J_meV": -11.5}, {"pair": "V2–V2", "distance_Å": 3.49, "neighbours": 1, "spins": "opposed", "J_meV": -8.8}]}, "ground_state": {"method": "r²SCAN", "program": "dft", "energy_above_hull_meV_per_atom": 87, "magnetic_order": "ferrimagnetic", "kind_of_order_is_decided_in_this_method": false}, "notes_on_the_results": {"notes": ["In this calculation it is a metal.", "All of one atom's couplings add up to: V1 +66.7, V2 +90.4 meV. In such a sum each counts as positive where it favours this order. The model fades them out between 12 and 24 Å, and each sum is of the faded ones, though the chief couplings are given whole. Pairs that the crystal's symmetry relates have different couplings in this order, which no Heisenberg model on a rigid lattice would give. One cause may be that the order strains the cell, so that the pairs' lengths differ from those listed by up to 0.12 Å. The couplings are therefore averaged for all but the magnons, and then add up to: V1 −0.25, V2 +57.0 meV. In the model, parallel spins lie 44 meV per spin above this order, with the structure held.", "Cooled in UppASD, the model ends in a spiral or canted state, 8.9 meV per spin below this order. That gain is 32.0% of the cooled state's energy. In that state the V1–V2 pairs at 3.45 Å that are parallel in this order have a mean cosine of −0.81, and the V1–V2 pairs at 5.47 Å that are parallel in this order have a mean cosine of −0.96.", "In a classical Monte Carlo (UppASD) the cooled state orders at 126 K, against 221 K in mean field. Since that state isn't the collinear order that was calculated, neither of its temperatures is given as a value. Couplings from small turns may not hold so far from the calculated order, so they suggest only that turning some spins would lower it. In a ferrimagnet the Curie–Weiss temperature describes only the susceptibility far above the transition, and says little about the transition itself.", "The response is on a k-mesh of 648 points, with a smearing of 0.1 eV.", "A metal's distant couplings converge slowly. In our test on 142 metals of up to 16 atoms, by the force theorem, a k-mesh 1.5 times as fine, with the couplings faded out by 36 Å, changed the mean-field temperature by a median 1%. It changed those stiffnesses and magnon speeds that we would give as values by a median 3%, and one in ten by over 14%, and it reversed the order's stability against small turns in 9 of the metals.", "The remaining notes are on the crystal's structure and ground state.", "The magnetic order is undecided, since most of the net moment is that of V spins, alone or in chains or layers, on which the other spins' couplings largely cancel, and no order was obtained that differs only in that these alternate.", "In its magnetic order, a distortion shifts atoms by up to 0.08 Å, which is averaged out in the structure that is given."]}, "run_times": {"this_property": ["r²SCAN single point (10 atoms, 80 k-points, spin-polarised, light settings): 27 s on 4 vCPUs (Intel Xeon).", "r²SCAN single point with exchange couplings (10 atoms, 648 k-points, spin-polarised): 21 min on 16 vCPUs (Intel Xeon).", "UppASD, classical Heisenberg Monte Carlo temperature scan with the model's ground state and spin waves (3 spins and 1,588 couplings per cell, supercells of some thousands of spins): 20 min on 2 vCPUs (AMD EPYC).", "Together these used 6.3 vCPU-hours."]}}